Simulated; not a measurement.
{"formula": "TlAg2OsCl8", "space_group": "P-1", "property": "Bader charges", "method": {"name": "r²SCAN+rVV10, with Bader's analysis of the density", "program": "our DFT code", "known_error": "In our tests on over 100 crystals, our DFT code's and VASP's mean charges of an element differed by 0.01 e in the median, and by about 0.3 e at most, in perchlorates, where our DFT code's match a calculation with all the electrons."}, "notes": ["Sites are numbered by element in the order of the structure's list, and are given only where an element's atoms differ by 0.05 e or more.", "A Bader charge is not an oxidation state: in a salt it's usually smaller, and in an alloy it also counts how the atoms share the space.", "Our own script averages the atoms' charges, and gives any maximum of the density on a bond between two like atoms of a non-metal or metalloid to those atoms.", "The values leave out spin–orbit coupling.", "The remaining notes are on the crystal's structure and ground state.", "Without a U, the gap in r²SCAN+rVV10 of a compound with moments on an open d shell can be several times too narrow.", "The magnetic orders were compared without spin–orbit coupling, which is strong on Os, and can change which is lowest.", "r²SCAN+rVV10 can choose the wrong magnetic order, or give one to a crystal that really has none."], "caution": "The crystal's structure or ground state is in some doubt; see the notes after the results.", "structure": {"cell": {"a": 6.338, "b": 6.204, "c": 8.432, "alpha": 118.2, "beta": 90.23, "gamma": 95.45}, "sites": [["Tl", "1a", 0, 0, 0], ["Ag", "2i", 0.4764, 0.7482, 0.2188], ["Os", "1b", 0, 0, 0.5], ["Cl", "2i", -0.0085, 0.6717, 0.2107], ["Cl", "2i", 0.1688, 0.7793, 0.6082], ["Cl", "2i", 0.3246, 0.1596, 0.4524], ["Cl", "2i", 0.4708, 0.2906, 0.0929]], "relaxed_in": "r²SCAN+rVV10", "starting_structure": "a calculated one from the Alexandria database"}, "values": {"mean_charges_e": {"Tl": 0.8, "Ag": 0.66, "Os": 1.61, "Cl": -0.47}, "charges_of_unlike_sites_e": {"Cl1": -0.47, "Cl2": -0.43, "Cl3": -0.41, "Cl4": -0.56}, "mean_basin_volumes_Å3": {"Tl": 30.0, "Ag": 19.5, "Os": 13.0, "Cl": 26.0}}, "ground_state": {"method": "r²SCAN+rVV10", "program": "our DFT code", "energy_above_hull_meV_per_atom": 49, "magnetic_order": "antiferromagnetic"}, "notes_on_the_results": {"notes": ["The remaining notes are on the crystal's structure and ground state.", "The crystal's relaxation moved far from the starting structure."]}, "run_times": {"this_property": ["Our DFT code, r²SCAN+rVV10 single point with Bader charges (24 atoms, 168 k-points, spin-polarised): 2.6 min on 16 vCPUs (Intel Xeon)."]}}